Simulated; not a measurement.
{"material": "amorphous SiO₂/largely crystalline HfO₂ with an oxide layer of 75% Pb and 25% V", "family": "dipole layers between amorphous silica and largely crystalline hafnia", "design": {"dopant": "Pb", "codopant": "V", "share": 25}, "added_cations_1e14_per_cm2": {"Pb": 5.44, "V": 1.81}, "method": "Learned potentials made this structure. NEP89 quenched the two films, and PET-MAD relaxed them, and then, with every mass set to 25 u, melted the middle of the stack at 5000 K, held it at 3200 K for 4.5 ps, cooled it to 1400 K in 9 ps and then to 100 K, and relaxed it. r²SCAN at 500 eV (PAW, Γ point, dipole correction) then relaxed it for up to 12 steps, towards 0.12 eV/Å. Atoms tagged 0 stayed where the potentials put them, and those tagged 2 moved as one body. The undoped stacks' and crystalline oxides' values were calculated beforehand in the DFT code, with the same PAW files. A threshold shift is the vacuum step of a blank, which is the same stack with a layer of HfO₂, less this stack's.", "check_against_measurements": "This method missed its check: for six elements, differences between mean shifts were 0.32 V off, where 0.25 was allowed and predicting no change gives 0.44. That supports a large change's direction, and not its size. The other quantities are unchecked. No measured shift was compared for Pb. No measured shift was compared for V.", "limits": "There is no silicon channel, gate metal or fixed charge, and the layer was put at the interface by hand. The potentials have no explicit long-range electrostatics. PET-MAD's energies favour large dipoles more than r²SCAN's do, so it probably exaggerates differences between layers. The slab's free faces can set its gap. The melt's height is fixed by an assumed volume for each oxide, which the added thickness mostly repeats.", "note": "This is one small glass. Its step scatters from glass to glass by 0.6 to 1.2 V, depending on the layer, so only the mean of many is a prediction. A state's shares are as the DFT code divides it among the atoms, and another division would give other shares.", "zero_of_the_shifts": "The blank only adds HfO₂ to HfO₂, which should shift nothing, yet its vacuum step lies 0.26 ± 0.05 V from that of the stack with no layer, for an unknown cause. So the zero of these shifts is unsure by about that much, and those from the blank were mostly more negative than the measured ones.", "threshold_shift_of_all_cells_V": {"mean": -0.784, "standard_error": 0.07, "cells": 127, "mean_from_the_stack_with_no_layer": -0.523}, "r2SCAN": {"vacuum_step_hafnia_less_silica_eV": 0.482, "slab_gap_eV": 2.131, "highest_filled_state_shares": {"O": 0.96, "Si": 0.0, "Hf": 0.04, "Pb": 0.0, "V": 0.0}, "lowest_empty_state_shares": {"O": 0.23, "Si": 0.0, "Hf": 0.01, "Pb": 0.0, "V": 0.75}, "threshold_shift_V": -2.122, "largest_force_left_eV_per_angstrom": 0.103, "dopants": {"Pb": {"effective_coordination_number": 3.35, "oxygen_bond_angstrom": 2.348, "share_of_its_oxygens_on_Si": 0.29, "share_of_its_oxygens_on_Hf": 0.64}, "V": {"effective_coordination_number": 3.85, "oxygen_bond_angstrom": 1.752, "share_of_its_oxygens_on_Si": 0.12, "share_of_its_oxygens_on_Hf": 0.62}}, "Si_O_Si_bridges": 45, "oxygens_on_one_Si": 5, "O_O_bonds": 0}, "HSE06_on_that_structure": {"vacuum_step_hafnia_less_silica_eV": 0.464, "slab_gap_eV": 3.372}, "structure_from_the_learned_potentials": {"cell_angstrom": [10.5, 10.5, 30.0], "elements": "O O Si O Si O Si O O O O Si O Si O O Si O O O O O O Si O O O O Si O O O Si Si Si O O Si O O Si O Si O O Si Si O O Si O Si Si O Si Si O O O O O O O O O O O Si O O Si Si O O Hf Hf O O O Hf Hf O O O O Hf Hf O Hf O Hf Hf O O O O O O O Hf Hf O O O O O O O O O Hf Hf O O O Hf Hf O O Hf O Hf O O O O Hf O Hf Hf O Hf Hf O O O O O Hf O Hf O O O O Pb O O Pb O O O V O Pb O O Pb Pb O V O Pb", "tags": "0000110011101101010100000011000010000101101100111010111101000110010010101112212211121221222121112122111121111221121212222122211122211222121212211111111111111111111", "positions_angstrom": [[2.664, 7.051, 7.63], [5.564, 3.476, 8.102], [6.219, 0.589, 7.132], [2.446, 10.055, 9.042], [6.185, 5.084, 13.099], [9.065, 1.533, 10.295], [6.163, 3.412, 6.601], [1.375, 8.033, 5.597], [0.274, 1.223, 12.49], [6.798, 6.869, 10.251], [10.104, 6.743, 12.293], [8.824, 4.387, 7.419], [5.293, 6.145, 12.221], [5.506, 2.589, 11.453], [7.292, 1.156, 8.244], [2.151, 3.563, 12.602], [5.41, 6.345, 6.108], [4.153, 7.086, 9.99], [6.736, 7.254, 5.798], [0.307, 10.282, 10.258], [0.376, 8.959, 7.849], [8.032, 5.595, 8.099], [9.531, 3.603, 8.66], [0.558, 3.048, 8.682], [3.46, 4.846, 8.68], [6.916, 9.828, 6.397], [5.817, 3.511, 12.735], [6.788, 2.488, 10.486], [0.179, 8.973, 6.251], [4.008, 6.889, 5.414], [3.392, 2.081, 8.702], [5.607, 4.732, 5.784], [9.306, 5.483, 13.046], [7.649, 8.38, 6.589], [3.836, 6.4, 8.557], [9.908, 4.815, 6.279], [5.872, 1.86, 6.135], [10.47, 1.183, 10.953], [5.21, 6.528, 7.706], [1.172, 7.902, 10.224], [0.967, 3.981, 11.666], [7.77, 8.082, 8.2], [5.415, 7.239, 11.03], [9.418, 6.764, 9.827], [9.162, 8.438, 5.952], [3.307, 0.58, 8.079], [7.964, 6.814, 9.148], [5.741, 0.16, 16.916], [1.068, 5.298, 10.68], [0.934, 4.253, 6.173], [9.452, 5.701, 14.651], [4.21, 3.451, 8.965], [7.559, 1.234, 9.839], [7.067, 10.36, 10.548], [1.072, 9.245, 9.292], [6.129, 10.203, 11.884], [0.987, 2.714, 5.552], [4.417, 3.386, 10.568], [1.383, 4.032, 7.703], [1.86, 5.415, 5.54], [4.829, 0.07, 7.828], [0.834, 2.713, 10.336], [10.047, 4.152, 12.44], [2.594, 0.757, 6.624], [7.766, 3.491, 6.62], [6.951, 10.301, 13.253], [0.278, 0.039, 5.744], [2.464, 6.873, 6.01], [5.38, 8.755, 11.651], [0.528, 1.597, 7.933], [0.213, 6.704, 10.767], [1.073, 1.298, 6.403], [0.122, 7.061, 20.879], [1.683, 1.461, 15.933], [6.303, 3.337, 19.328], [2.451, 8.729, 24.166], [0.981, 8.732, 22.772], [7.218, 1.58, 19.99], [8.952, 8.74, 22.565], [2.453, 1.727, 24.165], [4.007, 8.812, 20.391], [10.312, 5.188, 18.221], [3.13, 9.63, 16.27], [1.305, 10.48, 24.586], [8.436, 7.541, 19.045], [2.452, 5.225, 24.163], [10.369, 3.478, 23.05], [10.363, 3.352, 20.934], [7.706, 5.23, 24.15], [3.75, 6.977, 24.535], [5.115, 6.979, 23.06], [9.202, 1.782, 20.328], [3.749, 10.478, 24.541], [2.113, 4.945, 19.899], [2.438, 7.913, 19.492], [9.489, 3.079, 15.977], [8.952, 1.729, 22.568], [6.786, 3.276, 17.349], [0.984, 5.227, 22.767], [5.113, 10.479, 23.062], [0.174, 5.175, 20.108], [5.052, 0.081, 20.929], [0.144, 9.085, 18.389], [3.939, 10.206, 18.811], [3.698, 8.733, 22.58], [4.916, 1.9, 18.758], [5.409, 5.231, 18.995], [9.158, 0.196, 15.716], [10.16, 0.079, 20.84], [6.227, 8.73, 22.766], [5.116, 3.478, 23.059], [6.099, 0.101, 18.936], [8.164, 4.055, 19.54], [6.23, 1.727, 22.773], [4.76, 3.427, 20.86], [10.371, 6.979, 23.048], [0.792, 8.926, 20.3], [9.002, 6.982, 24.518], [6.559, 10.477, 24.584], [7.704, 8.73, 24.151], [8.955, 5.231, 22.565], [8.792, 4.087, 17.553], [1.305, 3.479, 24.586], [9.001, 10.482, 24.528], [3.701, 1.726, 22.579], [2.317, 1.732, 18.654], [6.377, 6.97, 18.203], [8.136, 10.127, 18.536], [7.707, 1.728, 24.156], [10.367, 10.482, 23.053], [3.75, 3.474, 24.535], [10.322, 1.464, 16.615], [3.422, 1.337, 20.229], [6.23, 5.23, 22.765], [6.56, 3.482, 24.581], [1.308, 6.976, 24.581], [4.715, 6.975, 20.977], [9.0, 3.481, 24.521], [3.451, 0.955, 17.114], [3.701, 5.225, 22.579], [3.918, 5.232, 20.48], [0.983, 1.73, 22.771], [6.561, 6.981, 24.579], [5.852, 8.586, 19.3], [4.344, 2.216, 15.735], [9.103, 9.695, 13.74], [7.749, 5.779, 16.917], [7.814, 7.725, 14.411], [5.264, 8.815, 15.519], [7.744, 5.344, 12.671], [5.097, 1.036, 11.859], [4.839, 7.166, 17.025], [8.534, 6.914, 15.659], [2.348, 10.182, 20.804], [4.618, 4.472, 16.249], [5.909, 5.221, 14.659], [7.403, 8.239, 16.87], [6.652, 1.729, 15.511], [2.416, 1.578, 13.69], [9.779, 7.854, 16.315], [8.869, 8.71, 17.965], [9.684, 2.122, 18.41], [2.104, 7.861, 17.171]]}, "structure_after_r2SCAN": {"cell_angstrom": [10.5, 10.5, 30.0], "elements": "O O Si O Si O Si O O O O Si O Si O O Si O O O O O O Si O O O O Si O O O Si Si Si O O Si O O Si O Si O O Si Si O O Si O Si Si O Si Si O O O O O O O O O O O Si O O Si Si O O Hf Hf O O O Hf Hf O O O O Hf Hf O Hf O Hf Hf O O O O O O O Hf Hf O O O O O O O O O Hf Hf O O O Hf Hf O O Hf O Hf O O O O Hf O Hf Hf O Hf Hf O O O O O Hf O Hf O O O O Pb O O Pb O O O V O Pb O O Pb Pb O V O Pb", "tags": "0000110011101101010100000011000010000101101100111010111101000110010010101112212211121221222121112122111121111221121212222122211122211222121212211111111111111111111", "positions_angstrom": [[2.664, 7.051, 7.63], [5.564, 3.476, 8.102], [6.219, 0.589, 7.132], [2.446, 10.055, 9.042], [6.218, 5.092, 12.99], [9.081, 1.534, 10.228], [6.163, 3.412, 6.601], [1.375, 8.033, 5.597], [0.215, 1.257, 12.465], [6.78, 6.876, 10.214], [10.121, 6.699, 12.283], [8.824, 4.387, 7.419], [5.27, 6.125, 12.141], [5.515, 2.579, 11.426], [7.292, 1.156, 8.244], [2.192, 3.596, 12.523], [5.41, 6.345, 6.108], [4.133, 7.118, 9.968], [6.736, 7.254, 5.798], [0.304, 10.278, 10.255], [0.376, 8.959, 7.849], [8.032, 5.595, 8.099], [9.531, 3.603, 8.66], [0.558, 3.048, 8.682], [3.46, 4.846, 8.68], [6.916, 9.828, 6.397], [5.813, 3.509, 12.698], [6.804, 2.487, 10.47], [0.179, 8.973, 6.251], [4.008, 6.889, 5.414], [3.392, 2.081, 8.702], [5.607, 4.732, 5.784], [9.274, 5.437, 12.998], [7.649, 8.38, 6.589], [3.836, 6.4, 8.557], [9.908, 4.815, 6.279], [5.872, 1.86, 6.135], [10.461, 1.188, 10.932], [5.21, 6.528, 7.706], [1.174, 7.892, 10.214], [0.973, 3.984, 11.635], [7.77, 8.082, 8.2], [5.406, 7.251, 10.996], [9.415, 6.789, 9.82], [9.162, 8.438, 5.952], [3.307, 0.58, 8.079], [7.966, 6.815, 9.147], [5.514, 0.381, 16.502], [1.045, 5.28, 10.617], [0.934, 4.253, 6.173], [9.28, 5.621, 14.602], [4.21, 3.451, 8.965], [7.57, 1.231, 9.828], [7.08, 10.347, 10.502], [1.071, 9.242, 9.298], [6.144, 10.202, 11.836], [0.987, 2.714, 5.552], [4.428, 3.384, 10.555], [1.383, 4.032, 7.703], [1.86, 5.415, 5.54], [4.829, 0.07, 7.828], [0.839, 2.701, 10.313], [10.06, 4.122, 12.408], [2.594, 0.757, 6.624], [7.766, 3.491, 6.62], [6.981, 10.337, 13.183], [0.278, 0.039, 5.744], [2.464, 6.873, 6.01], [5.38, 8.765, 11.609], [0.528, 1.597, 7.933], [0.211, 6.69, 10.757], [1.073, 1.298, 6.403], [-0.075, 7.426, 20.414], [1.545, 1.655, 15.55], [6.105, 3.582, 18.923], [2.229, 9.086, 23.73], [0.758, 9.089, 22.337], [6.996, 1.818, 19.582], [8.729, 9.097, 22.129], [2.231, 2.084, 23.73], [3.779, 9.13, 19.978], [10.142, 5.376, 17.829], [2.986, 9.862, 15.828], [1.083, 10.837, 24.151], [8.355, 8.007, 18.491], [2.23, 5.582, 23.728], [10.146, 3.835, 22.614], [10.204, 3.732, 20.518], [7.483, 5.588, 23.714], [3.528, 7.335, 24.1], [4.893, 7.337, 22.624], [8.959, 2.182, 19.967], [3.526, 10.835, 24.105], [2.005, 5.306, 19.414], [2.209, 8.274, 19.036], [9.277, 2.994, 15.664], [8.73, 2.087, 22.132], [6.608, 3.492, 16.949], [0.761, 5.585, 22.331], [4.89, 10.836, 22.627], [0.082, 5.522, 19.69], [4.805, 0.417, 20.496], [-0.054, 9.664, 17.894], [3.748, 10.466, 18.385], [3.475, 9.09, 22.144], [4.687, 2.19, 18.318], [5.326, 5.538, 18.623], [9.146, 0.09, 15.613], [9.925, 0.436, 20.412], [6.005, 9.088, 22.331], [4.894, 3.836, 22.624], [5.895, 0.375, 18.534], [7.995, 4.171, 19.15], [6.007, 2.085, 22.338], [4.568, 3.733, 20.432], [10.148, 7.337, 22.613], [0.54, 9.313, 19.822], [8.78, 7.34, 24.082], [6.337, 10.834, 24.149], [7.482, 9.088, 23.716], [8.733, 5.588, 22.129], [8.679, 4.211, 17.16], [1.083, 3.837, 24.151], [8.778, 10.839, 24.092], [3.479, 2.083, 22.144], [2.088, 1.945, 18.194], [6.268, 7.292, 17.844], [7.858, 10.502, 17.929], [7.484, 2.085, 23.72], [10.145, 10.839, 22.617], [3.527, 3.832, 24.1], [10.267, 1.504, 16.42], [3.197, 1.649, 19.807], [6.007, 5.588, 22.33], [6.338, 3.84, 24.145], [1.085, 7.334, 24.145], [4.509, 7.314, 20.545], [8.778, 3.838, 24.085], [3.311, 1.166, 16.711], [3.479, 5.582, 22.144], [3.785, 5.556, 20.057], [0.761, 2.088, 22.335], [6.339, 7.338, 24.144], [5.717, 8.893, 18.946], [4.209, 2.413, 15.288], [9.154, 9.658, 13.611], [7.6, 5.994, 16.729], [7.78, 7.677, 13.962], [5.154, 9.03, 15.114], [7.753, 5.272, 12.462], [5.107, 1.026, 11.793], [4.639, 7.489, 16.732], [8.353, 7.045, 15.388], [2.112, 10.515, 20.368], [4.516, 4.593, 15.978], [6.006, 5.286, 14.543], [7.189, 8.435, 16.329], [6.586, 1.91, 15.151], [2.473, 1.557, 13.504], [9.646, 7.989, 15.912], [8.75, 9.175, 17.38], [9.597, 2.373, 18.096], [2.204, 7.999, 16.75]]}, "run_times": ["melt and quench of 2 cells with the learned potential PET-MAD, 64 runs (163 atoms): 3,244 to 5,828 s each on 4 vCPUs (AMD EPYC, Intel Xeon).", "r²SCAN relaxation, 127 runs (163 atoms): 108 to 819 s each on 16 vCPUs (AMD EPYC, Intel Xeon).", "HSE06 single point, 4 runs (163 atoms): 756 to 891 s each on 16 vCPUs (AMD EPYC)."]}